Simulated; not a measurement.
{"formula": "ZnSnF4", "space_group": "P-1", "property": "lattice thermal conductivity", "of": {"temperature_K": 600}, "method": {"name": "the phonons' Boltzmann equation with three-phonon, four-phonon and isotope scattering, and wave-like tunnelling between branches, on forces from r²SCAN", "program": "The DFT code, phono3py 4.13 and FourPhonon 1.3, with our own scripts for the force constants", "known_error": "In our tests near 300 K, some in PBEsol, crystals that were too anharmonic for this method or had imaginary modes came out at 0.3 to 4 times the measured value."}, "notes": ["The crystal is taken as perfectly ordered, and any mixing of its elements on one kind of site, as in a solid solution, would usually lower the conductivity, and greatly if their masses differ widely.", "Wavevectors q are in the reciprocal axes of the conventional cell.", "The values leave out spin–orbit coupling.", "The remaining notes are on the crystal's structure and ground state.", "The gap of a halide in r²SCAN is typically 25 to 35% too narrow, by our tests."], "caution": "Some of these results are doubtful; see the notes after them.", "structure": {"cell": {"a": 5.021, "b": 5.444, "c": 6.663, "alpha": 72.8, "beta": 70.86, "gamma": 89.57}, "sites": [["Zn", "1a", 0, 0, 0], ["Zn", "1e", 0.5, 0.5, 0], ["Sn", "2i", 0.2309, 0.7327, 0.5659], ["F", "2i", 0.0203, 0.9731, 0.3089], ["F", "2i", 0.1816, 0.4533, 0.3058], ["F", "2i", 0.236, 0.3486, 0.88], ["F", "2i", 0.3481, 0.829, 0.8787]], "relaxed_in": "r²SCAN", "starting_structure": "a calculated one from the Alexandria database"}, "values": {"conductivity_W_per_m_K": null}, "ground_state": {"method": "r²SCAN", "program": "dft", "energy_above_hull_meV_per_atom": 19, "magnetic_order": "none"}, "notes_on_the_results": {"notes": ["The conductivity isn't settled, since in displacements as large as thermal motion's at 600 K the cubic forces are 30.5% of the harmonic ones, and we trust force constants of the lattice at rest only up to 30%. The fitted force constants give no imaginary phonon.", "Its phonons' widths are on average 45.8% of their frequencies, counting none as over 100%, where we trust this perturbation theory only up to 8%. Without four-phonon scattering, whose calculated rates are unsure once they are so high, the mean width would be 26.0%. The solution itself came to 0.80 W/(m K), as a mean over directions. That and the figures below may be far off, and count as no values. In our tests, crystals that were too anharmonic mostly came out at 0.4 to 0.9 times their measured conductivities, but CuI at 4 times. The force constants were fitted to the forces in 142 randomly displaced supercells, with Born charges found by perturbation theory with r²SCAN.", "By direction, the solution came to 0.82 W/(m K) along a, 0.83 along b and 0.80 along c, and its principal values are 0.68, 0.80 and 0.92. The lowest lies 34° from the normal to b and c.", "The heat capacity is 2.95 MJ/(m³ K). In displacements as large as classical thermal motion's, the cubic forces are 30% of the harmonic ones. The strongest bonds set that figure, which says little of a loosely held atom. Over all the modes, most of which carry little heat, the phonons' widths are on average 45.8% of their frequencies, and would be 26.0% without four-phonon scattering. Four-phonon collisions make 41% of the scattering of those that carry the heat.", "Half of the heat is carried by phonons below 119 cm⁻¹, and nine tenths below 405, in a spectrum that reaches 502. Half is carried by free paths of over 0.14 nm, in modes that hold 7.4% of the heat capacity. Half is carried by phonons that are faster than 1.8 km/s, and half by those that live longer than 0.09 ps. These medians follow whichever modes still carry the heat, so more scattering can raise them.", "By frequency, in steps of 50 cm⁻¹ from zero, the shares of the heat are 34, 13, 9, 8, 7, 6, 5, 7 and 7%, with 4% above 450. By branch, counted from the lowest at each wavevector, the first 6 carry 13, 19, 6, 3, 3 and 2%, and the other 30 together 54%.", "These are the 8 modes with the largest shares of the heat on this mesh of 693 wavevectors, each with its number of equivalent wavevectors, its frequency, speed and lifetime, and their joint share: branch 2 at q = (1/11, 0, 0), ×2, 16 cm⁻¹, 2.5 km/s, 5.2 ps, 3.1%; branch 2 at q = (1/11, 0, 1/7), ×2, 21 cm⁻¹, 2.4 km/s, 3.1 ps, 2.0%; branch 1 at q = (1/11, 0, 1/7), ×2, 17 cm⁻¹, 2.3 km/s, 3.4 ps, 2.0%; branch 2 at q = (0, 1/9, 0), ×2, 17 cm⁻¹, 2.4 km/s, 3.2 ps, 1.9%; branch 1 at q = (1/11, 0, 0), ×2, 13 cm⁻¹, 2.0 km/s, 4.4 ps, 1.7%; branch 1 at q = (0, 1/9, 0), ×2, 17 cm⁻¹, 2.6 km/s, 1.8 ps, 1.3%; branch 1 at q = (1/11, 1/9, 1/7), ×2, 22 cm⁻¹, 2.7 km/s, 1.6 ps, 1.1%; branch 1 at q = (1/11, −1/9, 0), ×2, 19 cm⁻¹, 2.1 km/s, 2.7 ps, 1.1%. The modes nearest Γ also stand for the longer waves that the mesh misses, so their shares, and those of the lowest frequencies, depend on the mesh. The four-phonon rates are sampled at random, so the lifetime and share of a mode that is scattered mostly that way can be far off.", "It would be 17% higher without four-phonon scattering, the same with one isotope of each element, and the same by relaxation times. Tunnelling between modes gives 84% of it, or 0.67 W/(m K), which is left out of the shares of the heat above. In grains of 100 nm, whose walls scatter every phonon, it is 0.80 W/(m K), or 100% as much. That includes 0.67 W/(m K) of tunnelling, which was calculated again with the walls' scattering added to the modes' widths. Of the heat in those grains, tunnelling aside, half is carried below 122 cm⁻¹ and nine tenths below 406, and the lowest three branches carry 37%. With tunnelling, the conductivity within such a grain is 0.81 W/(m K) along a, 0.83 along b and 0.79 along c. Tunnelling isn't calculated again for the mean values without four-phonon scattering and with one isotope of each element, but is held at 0.67 W/(m K).", "By the fitted force constants, the lowest optical mode at Γ is 56 cm⁻¹, moving the atoms mostly along c, with 94% of its kinetic energy on Sn; and the lowest mode of the waves that double the cell, at q = (0, 0, 1/2), is 17 cm⁻¹, with 75% of its kinetic energy on Sn, 14% on F and 11% on Zn. Under 40 cm⁻¹ the fit can be off by tens of cm⁻¹, and can hide a weak instability. A mode can be low because its atoms are heavy, so these shares needn't show which atom is held most loosely.", "At 600 K its phonons are strongly damped. Heat then also shifts their frequencies, which is left out, and can change the value by a third or more.", "In its harmonic spectrum, by frozen waves, a mode at Γ or on the zone's boundary is too soft, beside the calculation's noise, to be sure of its frequency or that it's real."]}, "run_times": {"this_property": ["Drawing of randomly displaced supercells: 2 s on 4 vCPUs (AMD EPYC).", "r²SCAN single point, 42 runs: from 6 s (60 atoms, 6 k-points) to 11 s (60 atoms, 2×2×2 k-mesh) on 16 vCPUs, summing to 6.2 min.", "r²SCAN single point, 104 runs: from 11 s (48 atoms, 4 k-points) to 25 s (48 atoms, 2×2×2 k-mesh) on 4 vCPUs (AMD EPYC), summing to 31 min.", "r²SCAN DFPT permittivity and Born charges with their ground state (12 atoms, 60 k-points, further k-points of its own for the field's response): 18 s on 16 vCPUs (AMD EPYC).", "phono3py and FourPhonon, phonon Boltzmann transport with three-phonon scattering and randomly sampled four-phonon processes, after a fit of force constants to given forces (12 atoms, 693 three-phonon q-points): 9.4 min on 16 vCPUs (AMD EPYC).", "Together these used 6.3 vCPU-hours."]}}